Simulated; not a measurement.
{"formula": "V4CrRu3", "space_group": "Pmmm", "property": "orbital make-up of the electronic states", "method": {"name": "r²SCAN, with Löwdin's projections of the states", "program": "our DFT code", "known_error": "In our tests on 61 crystals, our DFT code and VASP agreed within 0.05 eV on a centre and 1 point on a share nine times in ten, but another choice of orbitals often changes a share by 10 to 60% of itself, and typically moves a centre by 0.1 eV, or by 0.3 for an early metal's d and 0.7 for a metal's p."}, "notes": ["Our DFT code projects the states on free atoms' orbitals, made orthogonal by Löwdin's method, and our own script averages over energy, so counts and shares are approximate.", "A shell's centre is the mean energy of the middle 80% of its filled states, over all its element's atoms, and its marks are the means around their 10% and 90% points. Its count includes its share of the bonds, so a formally empty shell has one too.", "Energies are from the Fermi level, and states are counted down to −12 eV, or −17 for V 3d and Cr 3d. A shell may have gaps between its marks, so its centre is a mean and needn't be a level. Weight in a distant band can pull a mark far out, and the centre too.", "Densities of states are of both spins, and are converged to about 5%, except beside narrow peaks and in dips. Those at the Fermi level are averaged over about 0.1 eV, so beside a steep edge they take in its tail.", "The rest of the states lies in shells that aren't named, such as most elements' outer s, or in no orbital, as between the atoms. Most metals' empty p shells aren't projected on, so their neighbours' counts and shares take in part of that weight.", "The remaining notes are on the crystal's structure and ground state.", "r²SCAN puts the magnetic metals Cr, Fe and Co too low in energy beside many of their compounds, so one that has been made can seem unstable, most of all where that element is among its competing phases.", "r²SCAN can give a metal moments that are too large, or that the real one lacks, and can choose the wrong order."], "values": {"filled_shells": {"V 3d": {"electrons_per_atom": 3.8, "centre_eV": -2.56, "lower_mark_eV": -4.8, "upper_mark_eV": -0.5}, "Cr 3d": {"electrons_per_atom": 5.2, "centre_eV": -2.12, "lower_mark_eV": -3.9, "upper_mark_eV": -1.0}, "Ru 4d": {"electrons_per_atom": 7.3, "centre_eV": -3.56, "lower_mark_eV": -5.1, "upper_mark_eV": -1.7}}, "states_at_the_fermi_level_per_eV_per_atom": 0.8, "mean_states_per_eV_per_atom_in_ranges_from_the_fermi_level": {"−1.5 to 0 eV": 0.7, "−0.3 to 0 eV": 0.67, "0 to 0.3 eV": 0.84, "0 to 1.5 eV": 1.56}, "shares_at_the_fermi_level_percent": {"V 3d": 69, "Ru 4d": 21, "Cr 3d": 4, "the rest": 6}, "states_at_the_fermi_level_per_eV_per_atom_of_its_element": {"V 3d": 1.1, "Cr 3d": 0.25, "Ru 4d": 0.45}}, "structure": {"cell": {"a": 2.972, "b": 4.218, "c": 8.427}, "sites": [["V", "1a", 0, 0, 0], ["V", "1c", 0, 0, 0.5], ["V", "2r", 0, 0.5, 0.2409], ["Cr", "1f", 0.5, 0.5, 0], ["Ru", "1h", 0.5, 0.5, 0.5], ["Ru", "2s", 0.5, 0, 0.252]], "relaxed_in": "r²SCAN", "starting_structure": "a calculated one from the Alexandria database"}, "ground_state": {"method": "r²SCAN", "program": "our DFT code", "energy_above_hull_meV_per_atom": 11, "magnetic_order": "ferrimagnetic"}, "notes_on_the_results": {"notes": ["Within 1.5 eV of the Fermi level the density of states, per eV and atom and averaged over about 0.1 eV, is highest (2.17) at +1.10 eV. Within 1.5 eV of the Fermi level it is lowest (0.46) at −0.45 eV."]}, "run_times": {"this_property": ["Our DFT code, r²SCAN single point with density of states (8 atoms, 540 k-points, 2,816-point k-mesh for the density of states, spin-polarised): 63 s on 16 vCPUs (AMD EPYC)."]}}